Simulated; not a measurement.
{"formula": "Ba2Pt6GaB", "space_group": "R-3m", "property": "orbital make-up of the electronic states", "method": {"name": "r²SCAN, with Löwdin's projections of the states", "program": "our DFT code", "known_error": "In our tests on 61 crystals, our DFT code and VASP agreed within 0.05 eV on a centre and 1 point on a share nine times in ten, but another choice of orbitals often changes a share by 10 to 60% of itself, and typically moves a centre by 0.1 eV, or by 0.3 for an early metal's d and 0.7 for a metal's p."}, "notes": ["Our DFT code projects the states on free atoms' orbitals, made orthogonal by Löwdin's method, and our own script averages over energy, so counts and shares are approximate.", "A shell's centre is the mean energy of the middle 80% of its filled states, over all its element's atoms, and its marks are the means around their 10% and 90% points. Its count includes its share of the bonds, so a formally empty shell has one too.", "Energies are from the Fermi level, and states are counted down to −12 eV, or −17 for Ba 5p, Ga 4s, Ga 4p and B 2p. A shell may have gaps between its marks, so its centre is a mean and needn't be a level. Weight in a distant band can pull a mark far out, and the centre too.", "Densities of states are of both spins, and are converged to about 5%, except beside narrow peaks and in dips. Those at the Fermi level are averaged over about 0.1 eV, so beside a steep edge they take in its tail.", "The rest of the states lies in shells that aren't named, such as most elements' outer s, or in no orbital, as between the atoms. Most metals' empty p shells aren't projected on, so their neighbours' counts and shares take in part of that weight.", "The empty d shell of Ba is projected on for the shares, and not for the counts.", "The d shell of Ba is wide enough to take in part of the neighbours' states, so its weight at the Fermi level can be too high.", "These states are calculated without spin–orbit coupling, which would split Ba 5p and Pt 5d."], "values": {"filled_shells": {"Ba 5p": {"electrons_per_atom": 6.0, "centre_eV": -12.95, "lower_mark_eV": -13.3, "upper_mark_eV": -11.5}, "Pt 5d": {"electrons_per_atom": 9.1, "centre_eV": -2.98, "lower_mark_eV": -5.2, "upper_mark_eV": -1.3}, "Ga 4s": {"electrons_per_atom": 1.3, "centre_eV": -6.99, "lower_mark_eV": -8.6, "upper_mark_eV": -3.1}, "Ga 4p": {"electrons_per_atom": 2.4, "centre_eV": -3.3, "lower_mark_eV": -7.8, "upper_mark_eV": -1.0}, "B 2p": {"electrons_per_atom": 2.7, "centre_eV": -4.71, "lower_mark_eV": -7.0, "upper_mark_eV": -0.6}}, "states_at_the_fermi_level_per_eV_per_atom": 0.39, "mean_states_per_eV_per_atom_in_ranges_from_the_fermi_level": {"−1.5 to 0 eV": 0.65, "−0.3 to 0 eV": 0.41, "0 to 0.3 eV": 0.3, "0 to 1.5 eV": 0.33}, "shares_at_the_fermi_level_percent": {"Pt 5d": 40, "B 2p": 16, "Ba 5d": 13, "Ga 4p": 7, "Ga 4s": 1, "the rest": 23}, "states_at_the_fermi_level_per_eV_per_atom_of_its_element": {"Ba 5d": 0.25, "Pt 5d": 0.26, "Ga 4s": 0.049, "Ga 4p": 0.27, "B 2p": 0.63}}, "structure": {"cell": {"a": 5.983, "c": 18.816}, "sites": [["Ba", "6c", 0, 0, 0.2861], ["Pt", "18h", 0.1525, 0.8475, 0.1101], ["Ga", "3a", 0, 0, 0], ["B", "3b", 0, 0, 0.5]], "relaxed_in": "r²SCAN", "starting_structure": "a calculated one from the Alexandria database"}, "ground_state": {"method": "r²SCAN", "program": "our DFT code", "energy_above_hull_meV_per_atom": 38, "magnetic_order": "none"}, "notes_on_the_results": {"notes": ["Within 1.5 eV of the Fermi level the density of states, per eV and atom and averaged over about 0.1 eV, is highest (1.30) at −1.25 eV. Within 1.5 eV of the Fermi level it is lowest (0.20) at +0.35 eV."]}, "run_times": {"this_property": ["Our DFT code, r²SCAN single point with density of states, 2 runs (10 atoms, 7×7×7 k-mesh, 13×13×13 k-mesh for the density of states): 22 to 26 s each on 16 vCPUs (AMD EPYC).", "Of these, the runs added for the analysis of the shells (methods run: r²SCAN) used 5.9 vCPU-minutes.", "Of these, the runs added for the analysis of the Fermi level (methods run: r²SCAN) used 6.9 vCPU-minutes.", "A calculation may also rest on runs that weren't added for it."]}}